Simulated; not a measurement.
{"formula": "CsErS2", "space_group": "R-3m", "property": "lattice thermal conductivity", "of": {"temperature_K": 300}, "method": {"name": "the phonons' Boltzmann equation with three-phonon, four-phonon and isotope scattering, and wave-like tunnelling between branches, on forces from r²SCAN+rVV10", "program": "Our DFT code, phono3py 4.13 and FourPhonon 1.3, with our own scripts for the force constants", "known_error": "In our test of r²SCAN near 300 K on 44 crystals that are bonded in three dimensions, it lay typically 13% above single crystals' measured values and 50% above polycrystals', and one in ten was off by a factor of 2."}, "notes": ["The crystal is taken as perfectly ordered, and any mixing of its elements on one kind of site, as in a solid solution, would usually lower the conductivity, and greatly if their masses differ widely.", "The conductivity is a mean over directions, for the perfect lattice as it is at 0 K, whether or not that survives to this temperature.", "The force constants were fitted to the forces in 108 randomly displaced supercells, with Born charges found by perturbation theory in our DFT code with r²SCAN.", "The strongest bonds set the cubic forces' share, which says little of a loosely held atom.", "The carriers' medians are weighted by the heat that each mode carries, and that of the free path needn't be the product of the other two. These medians follow whichever modes still carry the heat, so more scattering can raise them.", "Branches are counted from the lowest at each wavevector.", "The phonons' mesh has 3,969 wavevectors, and a listed mode's share of the heat is that of all its equivalent wavevectors together. The modes nearest Γ also stand for the longer waves that the mesh misses, so their shares, and those of the lowest frequencies, depend on the mesh.", "Tunnelling between branches is in the conductivity, and is left out of the shares of the heat and of the medians.", "The grains' walls are taken to scatter every phonon. The values by axis within one grain include tunnelling.", "The 4f levels of Er, which scatter phonons and hold heat in a real crystal, are left out.", "Wavevectors q are in the reciprocal axes of the conventional cell.", "Our tests of these vibrations against measurement had no crystal with a partly filled 4f shell in the core.", "The remaining notes are on the crystal's structure and ground state.", "Er is calculated as trivalent, with its 4f electrons held in the core, so their moment and levels are left out. Its PAW file is pslibrary's, regenerated with an added f projector that was set by agreement with VASP.", "The gap in r²SCAN+rVV10 is usually too narrow, but the 4f levels that are left out, above all Pr's and Tb's, can really lie inside a wide gap, and make the real one narrower still."], "caution": "Some of these results are doubtful; see the notes after them.", "structure": {"cell": {"a": 4.014, "c": 24.019}, "sites": [["Cs", "3a", 0, 0, 0], ["Er", "3b", 0, 0, 0.5], ["S", "6c", 0, 0, 0.2272]], "relaxed_in": "r²SCAN+rVV10", "starting_structure": "a calculated one from the Materials Project"}, "values": {"conductivity_W_per_m_K": 4.2, "conductivity_by_axis_W_per_m_K": {"a": 4.7, "b": 4.7, "c": 3.1}, "isotopically_pure_conductivity_W_per_m_K": 4.2, "conductivity_in_100_nm_grains_W_per_m_K": 2.9, "conductivity_by_axis_within_one_100_nm_grain_W_per_m_K": {"a": 3.5, "b": 3.5, "c": 1.9}, "frequency_below_which_heat_is_carried_in_100_nm_grains_cm-1": {"50%": 59, "90%": 115}, "percent_of_heat_by_the_lowest_three_branches_in_100_nm_grains": 56, "lattice_thermal_diffusivity_mm2_per_s": 3.0, "isochoric_heat_capacity_MJ_per_m3_K": 1.4, "heat_carriers": {"median_free_path_nm": 29, "median_speed_km_per_s": 1.9, "median_lifetime_ps": 13, "percent_of_heat_capacity_that_carries_half_the_heat": 2.8}, "frequency_below_which_heat_is_carried_cm-1": {"50%": 50, "90%": 107}, "percent_of_heat_by_frequency_cm-1": {"0 to 20": 14, "20 to 40": 23, "40 to 60": 24, "60 to 80": 14, "80 to 100": 11, "100 to 120": 7, "120 to 140": 1, "140 to 160": 0, "160 to 180": 0, "180 to 200": 1, "over 200": 5}, "percent_of_heat_by_branch": {"1": 25, "2": 21, "3": 20, "4": 5, "5": 18, "6": 7, "7 to 12": 5}, "modes_that_carry_the_most_heat": [{"branch": 3, "at": "q = (1/21, 0, 0)", "equivalent_wavevectors": 6, "frequency_cm-1": 19, "speed_km_per_s": 4.2, "lifetime_ps": 76, "percent_of_heat": 3.3}, {"branch": 1, "at": "q = (0, 1/21, 1/3)", "equivalent_wavevectors": 6, "frequency_cm-1": 16, "speed_km_per_s": 2.6, "lifetime_ps": 150, "percent_of_heat": 2.3}, {"branch": 2, "at": "q = (1/21, 0, 1/3)", "equivalent_wavevectors": 6, "frequency_cm-1": 16, "speed_km_per_s": 2.5, "lifetime_ps": 150, "percent_of_heat": 2.2}, {"branch": 3, "at": "q = (0, 0, 1/3)", "equivalent_wavevectors": 2, "frequency_cm-1": 20, "speed_km_per_s": 4.2, "lifetime_ps": 110, "percent_of_heat": 1.9}, {"branch": 2, "at": "q = (1/21, 0, 0)", "equivalent_wavevectors": 6, "frequency_cm-1": 11, "speed_km_per_s": 2.5, "lifetime_ps": 86, "percent_of_heat": 1.4}, {"branch": 3, "at": "q = (0, 1/21, 1/3)", "equivalent_wavevectors": 6, "frequency_cm-1": 25, "speed_km_per_s": 3.9, "lifetime_ps": 40, "percent_of_heat": 1.4}, {"branch": 1, "at": "q = (1/21, 0, 1/3)", "equivalent_wavevectors": 6, "frequency_cm-1": 13, "speed_km_per_s": 1.9, "lifetime_ps": 150, "percent_of_heat": 1.3}, {"branch": 1, "at": "q = (1/21, 1/21, 1/3)", "equivalent_wavevectors": 12, "frequency_cm-1": 21, "speed_km_per_s": 2.5, "lifetime_ps": 43, "percent_of_heat": 1.0}], "heat_capacity_weighted_anharmonic_linewidth_percent_of_frequency": 1.7, "cubic_forces_at_classical_thermal_displacements_percent_of_harmonic": 20, "four_phonon_percent_of_heat_carrying_phonons_scattering": 13, "tunnelling_percent_of_conductivity": 1}, "ground_state": {"method": "r²SCAN+rVV10", "program": "our DFT code", "energy_above_hull_meV_per_atom": 0, "magnetic_order_without_4f_moments": "none"}, "notes_on_the_results": {"notes": ["The conductivity would be 22% higher without four-phonon scattering, and 6% lower in the relaxation-time approximation.", "Our own correction for the longest sound waves, which phono3py's mesh samples poorly, gives 7% of the conductivity.", "By the fitted force constants, the lowest optical mode at Γ is 59 cm⁻¹, moving the atoms mostly perpendicular to c, with 63% of its kinetic energy on Cs and 33% on Er; and the lowest mode of the waves that double the cell, at q = (0, 0, 3/2), is 38 cm⁻¹, moving the atoms mostly perpendicular to c, with 79% of its kinetic energy on Er and 21% on S. Under 40 cm⁻¹ the fit can be off by tens of cm⁻¹, and can hide a weak instability. A mode can be low because its atoms are heavy, so these shares needn't show which atom is held most loosely.", "A separate calculation of its harmonic spectrum, by frozen waves, found no imaginary mode at its own wavevectors."]}, "run_times": {"this_property": ["Drawing of randomly displaced supercells: 1 s on 4 vCPUs (AMD EPYC).", "Our DFT code, r²SCAN+rVV10 single point, 46 runs: from 6 s (28 atoms, 12 k-points) to 21 s (32 atoms, 24 k-points) on 16 vCPUs, summing to 7.8 min.", "Our DFT code, r²SCAN+rVV10 single point, 66 runs: from 7 s (16 atoms, 12 k-points) to 28 s (28 atoms, 2×2×2 k-mesh) on 4 vCPUs, summing to 18 min.", "Our DFT code, r²SCAN DFPT permittivity and Born charges with their ground state (4 atoms, 100 k-points, 240-point k-mesh for the field's response in a reduced basis, 1,400-point k-mesh for the sum of the electric susceptibility): 2.0 min on 4 vCPUs (AMD EPYC).", "phono3py and FourPhonon, phonon Boltzmann transport with three-phonon scattering and randomly sampled four-phonon processes, after a fit of force constants to given forces (4 atoms, 3,969 three-phonon q-points): 5.0 min on 16 vCPUs (AMD EPYC).", "Together these used 4.7 vCPU-hours."]}}